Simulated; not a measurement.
{"formula": "CeZnPO", "space_group": "R-3m", "property": "refractive index and optical absorption", "method": {"name": "r²SCAN by independent particles, moved to HSE06's gap, without excitons, local fields, phonons or spin–orbit coupling", "program": "dft", "known_error": "We have no test on magnets, and in our tests on 54 other crystals with direct gaps over 1.2 eV, it missed the refractive index measured below the gap by 3% on average."}, "notes": ["Spin–orbit coupling, which is left out, splits a partly filled f shell, and may change the gap and this spectrum markedly.", "The onsets share the error of HSE06's gap. We have no test on such magnets, and in our tests on 44 magnetic insulators of 3d metals HSE06 missed the measured gap by 0.7 eV on average.", "The remaining notes are on the crystal's structure and ground state.", "r²SCAN leaves the 4f electron of trivalent Ce at the Fermi level, which can make an insulator a metal. A partly filled 4f shell has several states in r²SCAN, and a calculation can end in one that is up to 0.1 eV per atom above the lowest.", "Beside the open 4f shell of trivalent Ce, Eu or Yb, the gap in r²SCAN usually opens at the 4f levels, and was 4 to 8 times too narrow in our tests on five oxides.", "r²SCAN can choose the wrong magnetic order, or give one to a crystal that really has none."], "caution": "Some of these results are doubtful; see the notes after them.", "structure": {"cell": {"a": 3.99, "c": 31.245}, "sites": [["Ce", "6c", 0, 0, 0.1185], ["Zn", "6c", 0, 0, 0.304], ["P", "6c", 0, 0, 0.3849], ["O", "6c", 0, 0, 0.1949]], "relaxed_in": "r²SCAN", "starting_structure": "a calculated one from the Materials Project"}, "values": {"refractive_index_at_long_wavelengths": 2.73, "electronic_permittivity": 7.46, "refractive_index_at_589_nm": 3.57, "refractive_index_at_589_nm_by_polarisation": {"across c": 3.74, "along c": 3.23}, "birefringence_at_long_wavelengths": 0.004, "birefringence_at_589_nm": 0.508, "abbe_number": null, "onset_of_direct_absorption_at_1_per_μm_eV": 2.09, "onset_above_band_gap_eV": 0.04, "onset_of_direct_absorption_at_10_per_μm_eV": 2.12, "direct_absorption_at_589_nm_per_μm": 7.8, "efficiency_of_an_ideal_solar_cell_0.5_μm_thick_by_direct_absorption_percent": 19.8}, "ground_state": {"method": "r²SCAN", "program": "dft", "energy_above_hull_meV_per_atom": 0, "magnetic_order": "antiferromagnetic"}, "notes_on_the_results": {"notes": ["Every transition is moved up by 1.54 eV, which makes the least direct gap 2.09 eV, as in HSE06. The band gap in HSE06 is 2.05 eV, and without phonons nothing is absorbed between the two.", "The transition across r²SCAN's least direct gap is weak: its Kane energy 2|p|²/m is 0.06 eV, as a mean over polarisations (0.09 across c and 0.00 along c). Several states lie at each end, and the Kane energy is summed over those at one end. No transition at that point up to 3.0 eV higher has a mean Kane energy of 1 eV. But absorption is strong just above that gap, so the transition across the least direct gap doesn't describe the edge.", "The polarisations' onsets lie close together: their spread, from where one reaches 1 per μm to where all do, is 0.03 eV.", "Up to 9 eV, the mean ε₂, smoothed, has peaks of 3.7 at 2.2 eV, 0.89 at 3.2 eV, 9.8 at 5.6 eV and 13 at 7.3 eV.", "Light of 589 nm lies above the direct gap, so the index there is the real part of a complex one, which we haven't tested and which can change fast with the wavelength. The mean index doesn't rise from 656 nm to 486, where it is 3.04 and 2.91, so it has no Abbe number.", "Sunlight (AM1.5G) offers 13.5 mA/cm² above the band gap of 2.05 eV, of which a film 500 nm thick on a mirror, with no reflection at its front, absorbs 12.3. With only the radiative loss of a perfect absorber with that gap, a film's efficiency would be 19.8%. That is as uncertain as the absorption near the edge.", "The shift exceeds the gap that it corrects, so the strength of the absorption near the edge is uncertain. Where that absorption is strong, the index is uncertain too, even at long wavelengths. In a magnet one shift for all transitions is crude, and those within an ion's own shell, which colour many such crystals, are missing. r²SCAN misplaces the f levels of Ce, so the transitions from or to them are unreliable."]}, "run_times": {"this_property": ["HSE06 single point with band energies (16 atoms, 49 k-points, bands at 5 k-points, spin-polarised): 7.6 min on 16 vCPUs (AMD EPYC).", "r²SCAN single point with independent-particle optics, 2 runs (16 atoms, 169 k-points, spin-polarised): 37 s (1 k-point for the optics, 71 empty bands) and 5.2 min (106 empty bands) on 16 vCPUs (AMD EPYC).", "Together these used 3.6 vCPU-hours."]}}